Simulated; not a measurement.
{"formula": "GaAsO3", "space_group": "Cm", "property": "piezoelectric response", "method": {"name": "r²SCAN, from the Berry phases and stresses of strained cells, the Born charges and the vibrations at Γ, at 0 K", "program": "dft", "known_error": "In our tests of r²SCAN on three crystals like wurtzite, d₃₃ was 2 to 20% from the measured one, and a soft crystal's coefficients, or those whose electrons' and atoms' parts largely cancel, can be much further off."}, "notes": ["The coefficients are the independent ones of one domain, in Voigt's notation, with x along a and y in the plane of a and b. e is for a held strain, and d for a free crystal. Both change sign in the inverted crystal.", "The remaining notes are on the crystal's structure and ground state.", "The gap in r²SCAN is typically 20 to 30% too narrow, by our tests."], "caution": "The crystal's structure or ground state is in some doubt; see the notes after the results.", "values": {"largest_longitudinal_e_C_per_m2": null, "largest_longitudinal_d_pC_per_N": null, "largest_shear_d_pC_per_N": null, "size_of_hydrostatic_d_pC_per_N": null, "largest_longitudinal_g_mV_m_per_N": null, "largest_thickness_coupling_k2_percent": null, "largest_shear_thickness_coupling_k2_percent": null, "largest_clamped_film_e31f_C_per_m2": null, "largest_harvesting_figure_GPa": null, "e_C_per_m2": null, "d_pC_per_N": null}, "structure": {"cell": {"a": 5.861, "b": 5.495, "c": 3.886, "beta": 94.33}, "sites": [["Ga", "2a", 0, 0, 0], ["As", "2a", 0.3795, 0, 0.6306], ["O", "2a", 0.0774, 0, 0.4819], ["O", "4b", 0.3059, 0.2284, 0.9389]], "relaxed_in": "r²SCAN", "starting_structure": "a calculated one from the Alexandria database"}, "ground_state": {"method": "r²SCAN", "program": "dft", "energy_above_hull_meV_per_atom": 86, "magnetic_order": "none"}, "notes_on_the_results": {"notes": ["No reliable coefficients were found. With the atoms free, the lowest eigenvalue of the elastic constants, which counts a shear's constant twice, is −18.4 GPa, so in this method the structure is mechanically unstable. The lowest eigenvalue belongs to a strain in the proportions ε₄ = −0.1, ε₆ = 1, with x along a and y in the plane of a and b. What the strained cells gave in r²SCAN follows. Those numbers are for a cell that is held in this shape, and don't count as results. Elastic constants, with the atoms free and no field: C₁₁ = 107, C₁₂ = 36.0, C₁₃ = 101, C₂₂ = 231, C₂₃ = 125, C₃₃ = 145, C₄₄ = 60.6, C₅₅ = 73.6, C₆₆ = −8.1, C₁₅ = 11.6, C₂₅ = 35.7, C₃₅ = 40.3 and C₄₆ = 8.7 GPa. Piezoelectric stress coefficients, with x along a and y in the plane of a and b: e₁₁ = −1.31, e₁₂ = −1.43, e₁₃ = 0.06, e₁₅ = 0.01, e₂₄ = −0.16, e₂₆ = −1.33, e₃₁ = 0.05, e₃₂ = −0.10, e₃₃ = 1.53 and e₃₅ = 0.03 C/m².", "The remaining notes are on the crystal's structure and ground state.", "The crystal's relaxation moved far from the starting structure."]}, "run_times": {"this_property": ["r²SCAN DFPT Γ-point phonons, permittivity and Born charges with their ground state (5 atoms, 144 k-points, further k-points of its own for the field's response): 28 s on 16 vCPUs (Intel Xeon).", "r²SCAN single point with Berry-phase polarisation, 9 runs (5 atoms, 252 k-points): 8 to 16 s each on 4 vCPUs (Intel Xeon), summing to 1.8 min.", "Together these used 15 vCPU-minutes."]}}